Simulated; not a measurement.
{"formula": "Y2Ga2Sn", "space_group": "Cmmm", "property": "optical response and colour of a metal", "method": {"name": "r²SCAN", "program": "dft", "known_error": "In our tests on 21 metals, its reflectance near 633 nm missed the measured one by 4 percentage points in the median, but by 19 to 28 in copper, TiN and AuAl₂, and in an earlier test by 38 in VN."}, "notes": ["The spectrum is that of independent particles, without local fields or spin–orbit coupling. The free electrons' damping isn't calculated, but taken as 0.1 eV. The transitions between bands are smeared by 0.1 eV, and their lifetimes, which would smooth peaks and dips, are left out.", "A reflectance is a flat surface's at normal incidence, and the colour is that of its mirror reflection in daylight. They and ε are means over polarisations. The film is free-standing and has that mean ε, and the sunlight is AM1.5G. The sphere is far smaller than the wavelength, and a value for a range is a mean over photon energy. The dip is the lowest clear local minimum from 390 to 750 nm, and its place is only rough.", "The lowest plasmon is taken as the first energy at which ε₁ rises through zero with an ε₂ under 2, or under 5 if that zero is sharp. The strongest peak of energy loss can lie far higher. Over 8 eV ε₁ often grazes zero, so the plasmon can be many eV wide, and another zero could have counted. Its energy hasn't been tested against measurement."], "caution": "The crystal's structure or ground state is in some doubt; see the notes after the results.", "structure": {"cell": {"a": 4.064, "b": 13.696, "c": 4.174}, "sites": [["Y", "4i", 0, 0.1306, 0], ["Ga", "4j", 0, 0.2992, 0.5], ["Sn", "2c", 0.5, 0, 0.5]], "relaxed_in": "r²SCAN", "starting_structure": "a calculated one from the Alexandria database"}, "values": {"unscreened_plasma_energy_of_free_electrons_eV": 3.49, "least_unscreened_plasma_energy_over_polarisations_eV": 3.1, "polarisation_of_plasmon_and_onset": "along a", "lowest_plasmon_eV": 14.02, "interband_onset_eV": null, "reflectance_percent": {"450 nm": 49, "550 nm": 49, "633 nm": 52, "650 nm": 52}, "permittivity_at_633_nm": {"ε1": -1.4, "ε2": 19}, "dip_in_reflectance": {"wavelength_nm": 500, "reflectance_percent": 46}, "interband_ε2": {"0.5 eV": 41, "0.75 eV": 33, "1 eV": 33, "1.25 eV": 35, "1.5 eV": 30, "2 eV": 19, "3 eV": 16, "5 eV": 8.3}, "plasmonic_quality_−ε1/ε2_at_633_nm": 0.07, "colour_CIELAB": {"L*": 76, "a*": 4, "b*": 1, "C*": 4}, "sunlight_absorbed_by_an_opaque_piece_percent": 44, "daylight_through_a_10_nm_film_percent": 28, "width_of_hyperbolic_range_eV": 0.0, "absorption_of_a_small_sphere_in_water_um2_per_um3": {"400 to 700 nm": 15, "700 to 1350 nm": 5.3}, "mean_interband_ε2_from_800_to_2500_nm": 34}, "ground_state": {"method": "r²SCAN", "program": "dft", "energy_above_hull_meV_per_atom": 79, "magnetic_order": "none"}, "notes_on_the_results": {"notes": ["The free electrons' plasma energy is 3.49 eV (3.7 along a, 3.6 along b and 3.1 along c). The plasmon is given for light polarised along a, where the crystal conducts best. That polarisation's ε₁ first rises through zero at 1.76 eV, but with an ε₂ of 14 that is too damped to count as a plasmon. The lowest zero that is sharp, or has little loss, is the plasmon at 14.02 eV.", "For light polarised along a, the ε₂ of the transitions between bands is already over 1 at 0.3 eV, the lowest energy that is looked at, so no onset is given. A clear window, in which it stays under 1 just above the plasmon, is looked for only where the plasmon lies under 5 eV.", "At 633 nm, by axis, ε is 2.7 + 14i along a, −6.3 + 32i along b and −0.56 + 13i along c. Depending on the polarisation, it reflects 45% along a, 64% along b and 47% along c, a contrast of 20 points by the unrounded values.", "The absorption of a small sphere of it in water has no strong, clear peak between 0.5 and 5 eV, but rises to 63 μm² per μm³ by 5 eV. The sphere's plasmon needs ε₁ near −3.5 and a small ε₂.", "From 1.77 eV to 4.29 eV, ε₁ is negative for one polarisation and positive for another, and that is the widest of several such stretches. But to count as hyperbolic it has to be larger in size than ε₂ in both, and no such range is 0.05 eV wide. Within that stretch it comes nearest at 2.31 eV, where ε is 5.5 + 12i along a, −8.5 + 18i along b and 1.5 + 11i along c.", "The remaining notes are on the crystal's structure and ground state.", "Another structure of this formula, one from OQMD in space group P4/mbm, lies 29 meV per atom below the crystal."]}, "run_times": {"this_property": ["r²SCAN single point with independent-particle optics (5 atoms, 576 k-points, 76 bands, k·p interpolation between the k-points): 82 s on 4 vCPUs (Intel Xeon)."]}}